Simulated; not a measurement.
{"formula": "FeIr4Zn2Ge", "space_group": "P4/mmm", "property": "magnetocrystalline anisotropy and orbital moments", "method": {"name": "r²SCAN with spin–orbit coupling, in the projected form, by second variation, summed by tetrahedra", "program": "dft", "known_error": "On 20 ferromagnetic metals in our tests, given their measured structures and orders, it had the measured easy direction for 16 and the anisotropy constant within a factor of two for 10, but another order can reverse its sign. r²SCAN has no unique form for spins that can tilt. On 60 random magnets with small cells, in the DFT code but with smearing, older PAW data and coarser k-meshes, the spin–orbit part in its multicollinear form, which we trust less, differed from the projected form's by a median of 21%, and had the other sign for 6. In the projected form, second variation came within 10% of self-consistent runs for 56 of the 58 of those that had both."}, "notes": ["With so heavy an element, second variation can be a third off a self-consistent result.", "The anisotropy is for 0 K, and includes the dipolar energy. We haven't tested the orbital moments against measurements.", "The remaining notes are on the crystal's structure and ground state.", "r²SCAN puts the magnetic metals Cr, Fe and Co too low in energy beside many of their compounds, so one that has been made can seem unstable, most of all where that element is among its competing phases.", "r²SCAN can give a metal moments that are too large, or that the real one lacks, and can choose the wrong order."], "values": {"anisotropy_constant_MJ_per_m3": -3.09, "anisotropy_energy_meV_per_magnetic_atom": -2.1, "easy_plane_at_right_angles_to": "c", "direction_is_clear_of_the_k_point_error": true, "field_that_turns_it_out_of_the_plane_T": 16, "spin_magnetisation_T": 0.48, "orbital_moments_μB": {"spins along c": {"Fe": 0.088, "Ir": 0.016, "Ge": -0.002}, "spins along a": {"Fe": 0.092, "Ir": 0.02, "Ge": -0.001}}}, "structure": {"cell": {"a": 4.252, "c": 6.007}, "sites": [["Fe", "1a", 0, 0, 0], ["Ir", "4i", 0, 0.5, 0.2536], ["Zn", "1b", 0, 0, 0.5], ["Zn", "1c", 0.5, 0.5, 0], ["Ge", "1d", 0.5, 0.5, 0.5]], "relaxed_in": "r²SCAN", "starting_structure": "a calculated one from the Open Quantum Materials Database"}, "ground_state": {"method": "r²SCAN", "program": "dft", "energy_above_hull_meV_per_atom": 7, "magnetic_order": "ferromagnetic"}, "notes_on_the_results": {"notes": ["Spin–orbit coupling is added to the collinear state by second variation. In r²SCAN the spin moments within atomic spheres are Fe 3.46, Ir 0.28 μB.", "The spins lie in the plane at right angles to c. Along c they cost 2.10 meV per magnetic atom more, so K = −3.09 MJ/m³, to within about 0.09 from the k-points and how they are summed.", "In meV per magnetic atom, the energy along a less that along c is made of −2.08 from spin–orbit coupling in second variation with smearing, +0.00 from removing the smearing and −0.01 from the dipolar fields between the atoms (without a sample's shape). Half the change in each element's spin–orbit energy is Fe +0.05, Ir −1.63, Zn −0.01, Ge −0.03. That splits what two elements cause together equally between them, and would add up to the first part if second order were exact.", "Orbital moments are means over a site's atoms, projected on orthogonalised (Löwdin) atomic orbitals, in second variation, and positive where parallel to the atom's spin.", "As a magnet it has no easy axis, and so no magnetic hardness.", "The dipolar part is summed over the spin density of the run without spin–orbit coupling. It leaves out each atom's field on itself, taking an atom to be all the points that lie nearest to it.", "In its projected form, r²SCAN sees the spin density only along the direction that is being tested, so a tilt of the spins away from that direction has no exchange field.", "The finest k-mesh has 11,664 points. The directions' energies are summed on it by tetrahedra, which have no smearing but converge more slowly with the k-mesh. The density, the spin and orbital moments and the elements' shares have a Gaussian smearing of 0.1 eV. The PAW data and the cutoff, of 627 eV, are the defaults of the DFT code."]}, "run_times": {"this_property": ["r²SCAN single point (8 atoms, 432 k-points, spin-polarised): 22 s on 4 vCPUs (Intel Xeon).", "NumPy and SciPy, dipolar sum over the spin density: 4 s on 4 vCPUs (Intel Xeon).", "r²SCAN single point with force-theorem magnetic anisotropy, continued from the converged state, 2 runs (8 atoms, 432 k-points, spin-polarised): 2.9 min (3,456-point k-mesh for the non-self-consistent bands) and 5.8 min (11,664-point k-mesh for the non-self-consistent bands) on 4 vCPUs (Intel Xeon).", "Together these used 37 vCPU-minutes."]}}